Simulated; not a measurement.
{"formula": "Li2SrUTe4", "space_group": "P2/m", "property": "refractive index and optical absorption", "method": {"name": "r²SCAN+rVV10 by independent particles, moved to HSE06's gap, without excitons, local fields, phonons or spin–orbit coupling", "program": "dft", "known_error": "We have no test on magnets, and in our tests on 54 other crystals with direct gaps over 1.2 eV, it missed the refractive index measured below the gap by 3% on average."}, "notes": ["Spin–orbit coupling, which is left out, splits a partly filled f shell, and may change the gap and this spectrum markedly.", "The onsets share the error of HSE06's gap. We have no test on such magnets, and in our tests on four magnetic dioxides of actinides HSE06 missed the measured gap by 0.3 eV on average.", "The remaining notes are on the crystal's structure and ground state.", "A partly filled 5f shell has several states in r²SCAN, and a calculation can end in one that is up to 0.1 eV per atom above the lowest, with another gap and another ranking of the magnetic orders.", "The ground state's moments on uranium are the spins alone, without the orbital moments that spin–orbit coupling brings. The real moments on uranium, and their order, may be quite different, or they may vanish.", "r²SCAN+rVV10 can choose the wrong magnetic order, or give one to a crystal that really has none."], "caution": "Some of these results are doubtful; see the notes after them.", "structure": {"cell": {"a": 7.447, "b": 4.478, "c": 7.801, "beta": 110.07}, "sites": [["Li", "1a", 0, 0, 0], ["Li", "1f", 0, 0.5, 0.5], ["Sr", "1e", 0.5, 0.5, 0], ["U", "1g", 0.5, 0, 0.5], ["Te", "2m", 0.2394, 0, 0.7237], ["Te", "2n", 0.24, 0.5, 0.2604]], "relaxed_in": "r²SCAN+rVV10", "starting_structure": "a calculated one from the Alexandria database"}, "values": {"refractive_index_at_long_wavelengths": 2.6, "electronic_permittivity": 6.78, "refractive_index_at_589_nm": 2.99, "refractive_index_at_589_nm_by_polarisation": {"at 52° from c": 2.84, "along b": 3.01, "at 32° from a": 3.12}, "birefringence_at_long_wavelengths": 0.168, "birefringence_at_589_nm": 0.287, "abbe_number": null, "onset_of_direct_absorption_at_1_per_μm_eV": 2.01, "onset_above_band_gap_eV": 0.5, "onset_of_direct_absorption_at_10_per_μm_eV": 2.5, "direct_absorption_at_589_nm_per_μm": 1.1, "efficiency_of_an_ideal_solar_cell_0.5_μm_thick_by_direct_absorption_percent": 17.3}, "ground_state": {"method": "r²SCAN+rVV10", "program": "dft", "energy_above_hull_meV_per_atom": 69, "magnetic_order": "antiferromagnetic"}, "notes_on_the_results": {"notes": ["Every transition is moved up by 1.12 eV, which makes the least direct gap 1.73 eV, as in HSE06. The band gap in HSE06 is 1.51 eV, and without phonons nothing is absorbed between the two.", "The transition across r²SCAN+rVV10's least direct gap is forbidden or nearly so: its Kane energy 2|p|²/m is under 0.01 eV. The first transition at that point whose mean Kane energy is 1 eV or more lies 2.52 eV higher.", "Some polarisation reaches 1 per μm at 1.89 eV, and at 2.12 eV all of them do, a spread of 0.23 eV. The first polarisation lies at 4° from a and the last perpendicular to the ab plane, 85° apart. In between, the strongest absorption falls back to 1.5 per μm, at 2.07 eV.", "Up to 9 eV, the mean ε₂, smoothed by 0.1 eV, has peaks of 4.6 at 3.0 eV, 6.8 at 4.4 eV and 9.6 at 7.0 eV.", "Light of 589 nm lies above the direct gap, so the index there is the real part of a complex one, which we haven't tested and which can change fast with the wavelength. The mean index rises by 0.2711 from 656 to 486 nm, for an Abbe number of 7.4, which doesn't count, since the crystal absorbs at or near those wavelengths.", "Sunlight (AM1.5G) offers 28.8 mA/cm² above the band gap of 1.51 eV, of which a film 500 nm thick on a mirror, with no reflection at its front, absorbs 15.7 by direct transitions. With only the radiative loss of a perfect absorber with that gap, a film's efficiency would be 17.3%. That is as uncertain as the absorption near the edge.", "The shift exceeds the gap that it corrects, so the strength of the absorption near the edge is uncertain. Where that absorption is strong, the index is uncertain too, even at long wavelengths. In a magnet one shift for all transitions is crude, and those within an ion's own shell, which colour many such crystals, are missing. With uranium, spin–orbit coupling could lower the edge by anything from almost nothing to about 1.2 eV, and no value from this spectrum is corrected for that. If p, d or f levels of uranium and Te form a band edge, spin–orbit coupling mixes them, which can brighten a weak or forbidden transition, though not one that parity forbids, and can shrink the spread between polarisations. r²SCAN+rVV10 misplaces the f levels of uranium, so the transitions from or to them are unreliable.", "The remaining notes are on the crystal's structure and ground state.", "In r²SCAN+rVV10, a gap as narrow as this crystal's is often half the real one, or less."]}, "run_times": {"this_property": ["HSE06 single point with band energies (16 atoms, 24 k-points, bands at 7 k-points, spin-polarised): 16 min on 16 vCPUs (Intel Xeon).", "PBEsol+U single point, 2 runs (16 atoms, 6 k-points, spin-polarised): 11 s to 2.3 min each on 4 vCPUs.", "PBEsol+U search for the lowest filling of the orbitals (16 atoms, 6 k-points, spin-polarised, light settings): 4.1 min on 4 vCPUs (AMD EPYC).", "HSE06 single point with band energies, with its SCF unconverged, 2 runs (16 atoms, 24 k-points, bands at 7 k-points, spin-polarised): 9.8 to 15 min each on 32 vCPUs (Intel Xeon).", "r²SCAN+rVV10 single point with independent-particle optics, 2 runs (16 atoms, 192 k-points, spin-polarised): 13 min (1 k-point for the optics, 60 empty bands) and 25 min (120 empty bands, k·p interpolation between the k-points) on 32 vCPUs (Intel Xeon).", "Together these used 38 vCPU-hours."]}}